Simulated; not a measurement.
{"step": "Ru(C6H6)(chd)* → Ru(cyclo[CH2CHCHCHCHCH])(C6H6)* + H*", "covered_by": "chd*, 2 in the cell, or 1.2 a nm²", "abbreviations": {"chd": "1,3-cyclohexadiene, C6H8", "C6H6": "benzene, C6H6"}, "face": "RuAl(100)", "about": "Part of a network of reactions for the thermal atomic layer deposition of RuAl on itself. The slab was cut from the crystal at rev-vdW-DF2's lattice (a = 2.993 Å), and is 8.8 Å thick, with its lowest 57% of atoms held and Al outermost. In rev-vdW-DF2 it had the lowest surface energy of 8 endings of 5 low-index faces that aren't polar, each in its smallest cell, at chemical potentials midway between those of the film's equilibria with its two neighbouring solids. In rev-vdW-DF2's tests of this slab with Cl, CO and an adatom, a finer k-mesh than the energies' moved an energy of adsorption by up to 0.02 eV (0.9%), a wider cell (where the site was the same) by 0.02 eV (0.9%), and more held layers by 0.02 eV (1.2%), where the percentages are of those energies' mean size.", "method": "Plane-wave PAW DFT in our DFT code. rev-vdW-DF2 made the structures and vibrations, from starts that learned potentials proposed, and r²SCAN+rVV10, optB88-vdW and RPBE are single points on those structures. optB88-vdW is close kin to rev-vdW-DF2, so their agreement shows little. RPBE has no dispersion, so it binds large fragments too weakly, to the slab and to each other. A star marks what is adsorbed. Energies are electronic, with no zero-point energy unless they say so. PET-MAD ran with D3 dispersion. The slab is Al72Ru54, with its lowest 72 atoms held, in a cell of 1.61 nm² by 30 Å, with a dipole correction. Its k-mesh is 2×2 shifted for structures and 3×3 for energies, which are extrapolated from a Gaussian smearing of 0.2 eV. Each energy had a search for lower electronic states. rev-vdW-DF2's also tested for a magnet, and the other methods have spin only where it found one. In a bond or a structure the slab's atoms are marked (s) and the layer's (l), and z is from the slab's highest atom under the layer alone. Atoms count as bonded within 1.22 times the sum of their covalent radii plus 0.1 Å, and hollows of different stacking aren't told apart. Wavenumbers are with the slab held still, so by the reduced mass the stretch of a bond to one of its atoms is too low, by up to about half where that atom is much the lighter. The layer is held still too, so the stretch of a heavy atom's bond to one of its light atoms can be several times too low. The layer's copies are spectators, and whatever the equation names is added to them. Every structure has that same count, which stay whole on the slab but are arranged anew, and its energy is taken against the layer alone, as its own search arranged it, which needn't be the lowest way. What is added can squeeze the spectators into the rest of a small cell, which can cost more than on a wide face at this coverage. Only a metal atom that is added, bare or in a complex, may bond to spectators, and not if one of its ligands is their like. Any other bond to one counts as another species, and so as another step. Whether such a layer would form, or last at a process's temperature, isn't tested here. Each reactant and product is at its lowest found, in a cell of its own with the whole layer. But Ru(C6H6)(chd)* was sought by landing the free molecule, so a lower form may lie behind a barrier. A path may pass through such a form, and the values still count from the given one.", "the_layer_alone_in_rev-vdW-DF2": {"copies_by_their_bonds": {"C to 1 Al (×3)": 2}}, "search": "The learned potential PET-MAD began 18 scans and 40 guesses with the bonds half made, tried tops in 112 further arrangements of the spectators, and refined the lowest. DFT tried 3 of its lowest paths, and a lower one may exist. Moves between sites, of the spectators too, are taken to be faster than the step.", "known_errors": ["Against 15 barriers of small molecules on Ru, Rh, Ir and NiAl, derived from measurements (three are those of functionals that match molecular beams, one of them RPBE), the mean absolute error was 0.41 eV (46% of the mean size) in rev-vdW-DF2, 0.50 (55%) in r²SCAN+rVV10, 0.35 (39%) in optB88-vdW and 0.16 (18%) in RPBE. On average rev-vdW-DF2 put the 7 from the gas 0.56 eV (77%) too low, the 5 splittings on the surface 0.29 eV (31%) too low and the 3 recombinations 0.28 eV (22%) too high. In rev-vdW-DF2, 29 differences between them of over 0.2 eV (0.87 on average) were 58% off, and 86% had the right sign. So rev-vdW-DF2 missed our pass mark (0.2 eV and 25%, with differences under 50% off and 85% right in sign). RPBE met it. Trends between faces are barely tested. No measured case had a halogen, a precursor or a large ligand, or was on Mo or a silicide.", "In all 26 whole reactions that were checked against tabulated enthalpies (of metal halides, carbonyls and RuO₄), all four methods put the way from the gaseous precursor to the film too far uphill, by a mean 1.6 to 1.9 eV a molecule (47% to 57% of the mean size). Their spread doesn't show this error, and how it's shared among the steps is unknown.", "That check is of clean faces. Among spectators only two values were checked, water's binding among O on Ru and CO's barrier to burning among O on Rh (with 0.44 of a layer, against the measured 0.5), and the mean absolute error was 0.18 eV (20% of the mean size) in rev-vdW-DF2, 0.33 (37%) in r²SCAN+rVV10, 0.18 (21%) in optB88-vdW and 0.27 (30%) in RPBE. These are too few for a pass.", "A lower arrangement may exist. A fragment that is no step's reactant has seldom had such a start.", "Of 161 random states and tops on covered faces, a search twice as long from another seed found one lower by over 0.1 eV for 29 (18%), by 1.12 eV at most, and only a higher one for 25. It found one for 1 of the 2 that had none.", "In 14 random cases with no spin in the narrower cells, VASP's r²SCAN+rVV10 gave the saddles' heights over their two ends within 0.008 eV of this program's on average (1.0% of their mean size), and 0.04 eV at worst."], "outcome": "The top is a saddle that was converged on DFT's forces, with a negative curvature along its mode. DFT relaxations from its two sides gave the structures before and after it. Those could stop at 0.05 eV/Å, so either may be a shelf and no true minimum.", "top_above_the_reactants_eV": {"covered": {"rev-vdW-DF2": 1.39, "r²SCAN+rVV10": 1.65, "optB88-vdW": 1.34, "RPBE": 1.63, "range": "0.31 eV, 21% of their mean size (0.31 eV without RPBE)"}, "clean": {"rev-vdW-DF2": 0.76, "r²SCAN+rVV10": 0.98, "optB88-vdW": 0.8, "RPBE": 1.12}}, "top_above_the_free_molecule_eV": {"covered": {"rev-vdW-DF2": 0.61, "r²SCAN+rVV10": 0.82, "optB88-vdW": 0.4, "RPBE": 1.95, "range": "1.55 eV, 164% of their mean size (0.42 eV without RPBE)", "signs": "agree"}, "clean": {"rev-vdW-DF2": 0.12, "r²SCAN+rVV10": 0.3, "optB88-vdW": 0.05, "RPBE": 1.33}}, "rise_of_the_top_from_the_clean_face_eV": {"rev-vdW-DF2": 0.48, "r²SCAN+rVV10": 0.51, "optB88-vdW": 0.35, "RPBE": 0.61, "range": "0.26 eV, 53% of their mean size (0.16 eV without RPBE)", "signs": "agree"}, "rates": {"about": "By transition-state theory, at kT/h over the highest in free energy of the top and the two sides, with no tunnelling, diffusion or count of equivalent paths. Where two fragments meet, a constant is per site, and is to be multiplied by both coverages. The adsorbate's atoms vibrate harmonically on a rigid slab, with imaginary modes and those under 50 cm⁻¹ raised to that, which understates the entropy of what is loosely bound. They leave out the layer's own vibrations and the entropy of its arrangements. The products apart have no energy here, so no rise to them is counted.", "°C": [200, 300, 400], "forward": {"rev-vdW-DF2_zero_point_change_to_the_top_eV": -0.23, "rev-vdW-DF2_prefactor_over_the_top_at_300_°C_per_s": "1.0e+12", "log10_rate_constant_per_s": {"rev-vdW-DF2": [-0.4, 1.8, 3.4], "r²SCAN+rVV10": [-3.2, -0.5, 1.4], "optB88-vdW": [0.1, 2.2, 3.7], "RPBE": [-2.9, -0.3, 1.6], "range": [3.3, 2.7, 2.3], "range_without_RPBE": [3.3, 2.7, 2.3]}}, "from_the_gas": {"about": "Of an ideal gas that is trapped at every collision, and then either leaves or takes this step, on 15 sites a nm². It assumes a free way to where the path begins, which may be a ready hole in the layer, so the real chance may be orders of magnitude lower.", "collisions_per_site_and_s_at_10_Pa": [5000.0, 4600.0, 4200.0], "log10_chance_per_collision_if_the_way_in_is_free": {"rev-vdW-DF2": [-10.0, -9.0, -8.3], "r²SCAN+rVV10": [-12.2, -10.8, -9.8], "optB88-vdW": [-7.8, -7.2, -6.7], "RPBE": [-24.3, -20.8, -18.3], "range": [16.5, 13.6, 11.6], "range_without_RPBE": [4.4, 3.6, 3.1]}}}, "in_rev-vdW-DF2": {"apart": {"Ru(C6H6)(chd)*": "no bond to the slab"}, "along_the_path": {"before": {"eV_against_the_top_on_the_structures_mesh": -1.31, "parting_C11–H12_Å": 1.12, "bonded": "no bond to the slab"}, "top": {"eV_against_the_top_on_the_structures_mesh": 0.0, "parting_C11–H12_Å": 1.67, "bonded": "C to 1 Al; H to 1 Al"}, "after": {"eV_against_the_top_on_the_structures_mesh": -0.59, "parting_C11–H12_Å": 2.72, "bonded": "C to 1 Al; H to 1 Al"}}, "at_the_top": {"bonds_to_the_slab_Å": {"C2–Al(s)": [2.16], "H12–Al(s)": [1.7]}, "own_bonds_Å": {"Ru1–C4": 2.14, "C2–C4": 1.49, "Ru1–C6": 2.15, "C4–C6": 1.43, "C6–C8": 1.5, "C8–C11": 1.52, "Ru1–C14": 2.21, "C2–C14": 1.5, "C11–C14": 1.42, "Ru1–C16": 2.21, "Ru1–C18": 2.19, "C16–C18": 1.43, "Ru1–C20": 2.22, "C18–C20": 1.43, "Ru1–C22": 2.28, "C20–C22": 1.42, "Ru1–C24": 2.23, "C22–C24": 1.43, "Ru1–C26": 2.27, "C16–C26": 1.42, "C24–C26": 1.42}, "bader_charge_e": -1.0, "bader_charges_e": {"Ru1": 0.61, "C2": -0.45, "C4": -0.15, "C6": -0.13, "C8": 0.07, "C11": -0.03, "C14": -0.12, "C16": -0.07, "C18": -0.09, "C20": -0.07, "C22": -0.07, "C24": -0.1, "C26": -0.07}, "work_function_eV": {"the_layer_alone": 3.52, "with_it": 3.25}, "wavenumbers_cm-1": "599i 21 28 42 66 77 87 106 140 173 250 279 292 317 334 376 385 397 418 493 510 557 592 594 600 670 735 758 761 781 797 814 840 852 862 877 892 894 908 915 918 962 966 980 984 998 1010 1025 1099 1116 1118 1119 1125 1139 1236 1271 1302 1310 1336 1349 1368 1379 1393 1412 1423 1461 1465 1484 2605 2896 2955 3022 3023 3063 3071 3073 3078 3079 3090 3098 3103", "to_the_nearest_spectators_Å": ["H5–H(l) 2.15", "H12–H(l) 2.69"], "structure_Å": "Ru1 0.00 0.00 4.59; C2 -0.12 0.57 2.09; H3 0.07 1.66 2.15; C4 1.00 -0.21 2.70; H5 2.03 0.16 2.61; C6 0.74 -1.51 3.24; H7 1.59 -2.12 3.57; C8 -0.54 -2.23 2.90; H9 -0.52 -2.70 1.87; H10 -0.72 -3.06 3.60; C11 -1.66 -1.20 2.99; H12 -2.42 -1.64 1.57; H13 -2.55 -1.46 3.56; C14 -1.35 0.17 2.85; H15 -2.17 0.89 2.91; C16 0.55 -0.75 6.59; H17 0.86 -1.76 6.86; C18 1.52 0.20 6.15; H19 2.57 -0.09 6.07; C20 1.11 1.51 5.77; H21 1.86 2.22 5.41; C22 -0.25 1.88 5.84; H23 -0.57 2.88 5.53; C24 -1.21 0.90 6.22; H25 -2.27 1.16 6.19; C26 -0.82 -0.39 6.67; H27 -1.57 -1.12 6.98; Al(s) -0.22 0.46 -0.06; Al(s) -2.38 -1.66 -0.13; H(l) 3.67 1.51 2.27; H(l) -3.90 -3.88 1.64"}}, "notes": ["In RPBE the reactant lies above the free molecule at this structure, so barriers and rates from that state mean little there."], "run_times": ["a search for a fragment's layers with the learned potential PET-MAD (252 atoms): 9,763 s on 16 vCPUs (AMD EPYC).", "anneals by molecular dynamics, and relaxations with a learned potential, and not DFT (154 atoms): 64 s on one shared H100.", "relaxations with a learned potential, and not DFT (154 atoms): 2 s on one shared H100.", "rev-vdW-DF2 relaxation of a slab in our DFT code, 4 runs (154 atoms): 244 to 289 s each on 16 vCPUs (AMD EPYC).", "rev-vdW-DF2 single point on a slab in our DFT code, with a search for lower electronic states, 4 runs (154 to 181 atoms): 85 to 673 s each on 16 vCPUs (AMD EPYC, Intel Xeon).", "a search for a fragment's poses with the learned potential PET-MAD (153 atoms): 1,210 s on 16 vCPUs (AMD EPYC).", "a search for a step's saddles with the learned potential PET-MAD, 2 runs (153 to 181 atoms): 4,520 to 5,057 s each on 16 vCPUs (AMD EPYC).", "a search for a fragment's poses among spectators with the learned potential PET-MAD (181 atoms): 608 s on 16 vCPUs (AMD EPYC).", "rev-vdW-DF2 search for a saddle and its ends in our DFT code, with the learned potential PET-MAD choosing the steps (181 atoms): 3,291 s on 16 vCPUs (AMD EPYC).", "r²SCAN+rVV10 single point on a slab in our DFT code, with a search for lower electronic states, 2 runs (154 to 181 atoms): 370 to 427 s each on 16 vCPUs (Intel Xeon).", "optB88-vdW single point on a slab in our DFT code, with a search for lower electronic states, 2 runs (154 to 181 atoms): 169 to 399 s each on 16 vCPUs (Intel Xeon).", "RPBE single point on a slab in our DFT code, with a search for lower electronic states, 2 runs (154 to 181 atoms): 147 to 213 s each on 16 vCPUs (Intel Xeon).", "rev-vdW-DF2 force constants of an adsorbate by finite differences in our DFT code, 5 runs (181 atoms): 947 to 2,727 s each on 16 vCPUs (AMD EPYC, Intel Xeon)."]}